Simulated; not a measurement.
{"formula": "LiPaSb2S6", "space_group": "R3", "property": "relaxed structure and formation energy", "method": {"name": "r²SCAN+rVV10", "program": "dft", "known_error": "On compounds of Pa to Cm in our tests, with or without rVV10, it missed over 50 measured formation enthalpies by 0.07 to 0.08 eV per atom and 147 volumes by 2.2% on average. Its competing phases and elements may have used any of our builds. Put on one zero, their energies agreed within 0.13 meV per atom in nine of ten, but about one magnetic run in fifty ended in another state."}, "notes": ["A learned potential took the relaxation's first steps, and DFT finished it. No distortion of lower symmetry was looked for, except any that an order of spins or orbitals brings, so the crystal may be unstable against one.", "The values with spin–orbit coupling rest on a further run, with no atom moved. All the others leave it out. With Pa to Cm we haven't tested the coupling's effect on the formation energy against measurement, and it can differ much between functionals and between programs.", "The hull is built from a list of measured and predicted phases of these elements, in the same method. Most of those were relaxed by a learned potential and then loosely by DFT, which in a few left the potential's cell as it was.", "In our tests the cohesive energies of Th to Cm missed by up to 1 eV per atom.", "A label such as Sb1 counts that element's sites, in the structure's order.", "Our list of phases has no other structure of this formula, so none was compared.", "Few compounds of Pa have been made, so a missing competing phase is likelier than usual.", "Protactinium has no stable isotope, so this crystal is radioactive.", "The gap in r²SCAN+rVV10 is typically 20 to 30% too narrow, by our tests.", "With spin–orbit coupling a gap in r²SCAN+rVV10 is usually too narrow, so it needn't be nearer the real one than the gap without."], "structure": {"cell": {"a": 6.932, "c": 18.166}, "sites": [["Li", "3a", 0, 0, 0], ["Pa", "3a", 0, 0, 0.4886], ["Sb", "3a", 0, 0, 0.3044], ["Sb", "3a", 0, 0, 0.8101], ["S", "9b", 0.0583, 0.6957, 0.0589], ["S", "9b", 0.0634, 0.3535, 0.5623]], "relaxed_in": "r²SCAN+rVV10", "before_relaxation": {"source": "a calculated one from the Alexandria database", "space_group": "R3", "cell": {"a": 6.989, "c": 18.54}, "sites": [["Li", "3a", 0, 0, 0], ["Pa", "3a", 0, 0, 0.4893], ["Sb", "3a", 0, 0, 0.308], ["Sb", "3a", 0, 0, 0.8127], ["S", "9b", 0.0609, 0.6973, 0.0613], ["S", "9b", 0.0624, 0.3515, 0.5626]]}}, "values": {"formation_energy_eV_per_atom": -0.953, "energy_above_hull_meV_per_atom": 71, "cohesive_energy_eV_per_atom": 4.21, "band_gap_eV": 1.64, "gap_is_direct": false, "least_direct_gap_eV": 1.69, "density_g_per_cm3": 4.44, "volume_Å3_per_atom": 25.2, "magnetic_order": "none", "formation_energy_with_spin_orbit_eV_per_atom": -0.954, "band_gap_with_spin_orbit_eV": 1.44, "least_direct_gap_with_spin_orbit_eV": 1.44, "dimensions_of_bonding": 3, "is_polar": true, "nearest_neighbours_Å": {"Sb–S": 2.56, "Li–S": 2.57, "Pa–S": 2.63}, "neighbours": {"Li": "6 S (3 at 2.57 and 3 at 2.78 Å) [LiS₆ octahedron, angles 79 to 104°]", "Pa": "6 S (3 at 2.63 and 3 at 2.67 Å) [PaS₆ octahedron, angles 82 to 96°]", "Sb1": "6 S (3 at 2.57 and 3 at 3.01 Å)", "Sb2": "6 S (3 at 2.56 and 3 at 3.04 Å)", "S1": "2 Sb at 2.57 and 3.04 Å, 1 Li at 2.57 Å and 1 Pa at 2.67 Å", "S2": "2 Sb at 2.56 and 3.01 Å, 1 Pa at 2.63 Å and 1 Li at 2.78 Å"}, "shortest_distances_of_other_pairs_Å": {"Pa–Sb": 3.35, "Li–Sb": 3.45}, "lowest_mixture_of_other_formulas": [{"formula": "Sb2S3", "space_group": "Pnma", "share_of_atoms": 0.5, "formation_energy_eV_per_atom": -0.319, "structure_is_from": "the Materials Project"}, {"formula": "Li3PaS4", "space_group": "P2/c", "share_of_atoms": 0.267, "formation_energy_eV_per_atom": -1.688, "structure_is_from": "Alexandria"}, {"formula": "Pa2S5", "space_group": "C2/c", "share_of_atoms": 0.233, "formation_energy_eV_per_atom": -1.776, "structure_is_from": "Alexandria"}], "energy_above_that_mixture_meV_per_atom": 71}, "notes_on_the_results": {"notes": ["Through its 6 S, Li shares a face with 1 Sb, edges with 3 Sb, and corners with 6 Pa and 3 Sb. Through its 6 S, Pa shares a face with 1 Sb, edges with 3 Sb, and corners with 6 Li and 3 Sb. Through its 6 S, Sb1 shares a face with 1 Pa, edges with 3 Li, and corners with 3 Pa and 6 Sb (Sb–S–Sb 125 to 130°). Through its 6 S, Sb2 shares a face with 1 Li, edges with 3 Pa, and corners with 3 Li and 6 Sb (Sb–S–Sb 125 to 130°).", "The formation energy is relative to bcc Li, tetragonal Pa, rhombohedral Sb and orthorhombic S₈.", "No moments survive from a start with parallel spins.", "The band gap is indirect, from Γ to a point near k = (0.26, 0.45, 0.61). The least direct gap lies at a point near k = (0, 0, 0.3). Here k is in the reciprocal axes of the conventional cell."]}, "run_times": {"relaxation_and_ground_state": ["The learned potential PET-MAD, first guess at the structure, which DFT may not use (10 atoms): 11 s on 4 vCPUs (Intel Xeon).", "r²SCAN+rVV10 single point, 2 runs (10 atoms): 8 s (3×3×3 k-mesh) and 20 s (50 k-points, spin-polarised) on 4 vCPUs (Intel Xeon).", "r²SCAN+rVV10 relaxation, 3 runs (10 atoms): from 9 s (50 k-points, 8 steps) to 16 s (50 k-points, 6 steps) on 16 vCPUs (Intel Xeon), summing to 34 s.", "r²SCAN+rVV10 single point with band energies, 3 runs (10 atoms, 50 k-points): from 10 s (bands at 7 k-points) to 18 s (bands at 41 k-points) on 4 vCPUs (Intel Xeon), summing to 44 s.", "r²SCAN+rVV10+SOC single point with band energies, 2 runs (10 atoms, 3×3×3 k-mesh): 8 s (bands at 12 k-points) and 10 s (with a search for the band edges over many further k-points) on 16 vCPUs (Intel Xeon).", "Together these used 19 vCPU-minutes."]}}